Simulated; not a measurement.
{"formula": "LiPu2Cl8", "space_group": "C2/m", "property": "Bader charges", "method": {"name": "r²SCAN+rVV10, with Bader's analysis of the density", "program": "our DFT code", "known_error": "In our tests on over 100 crystals, our DFT code's and VASP's mean charges of an element differed by 0.01 e in the median, and by about 0.3 e at most, in perchlorates, where our DFT code's match a calculation with all the electrons."}, "notes": ["Sites are numbered by element in the order of the structure's list, and are given only where an element's atoms differ by 0.05 e or more.", "A Bader charge is not an oxidation state: in a salt it's usually smaller, and in an alloy it also counts how the atoms share the space.", "Our own script averages the atoms' charges, and gives any maximum of the density on a bond between two like atoms of a non-metal or metalloid to those atoms.", "Electrons between the atoms, as in an electride, count as an atom's unless the density has a maximum there.", "The values leave out spin–orbit coupling.", "The remaining notes are on the crystal's structure and ground state.", "A partly filled 5f shell has several states in r²SCAN, and a calculation can end in one that is up to 0.1 eV per atom above the lowest, with another gap and another ranking of the magnetic orders.", "r²SCAN+rVV10 can give a metal moments that are too large, or that the real one lacks, and can choose the wrong order."], "caution": "The crystal's structure or ground state is in some doubt; see the notes after the results.", "structure": {"cell": {"a": 18.232, "b": 3.912, "c": 7.468, "beta": 92.44}, "sites": [["Li", "2a", 0, 0, 0], ["Pu", "4i", 0.348, 0, 0.6878], ["Cl", "4i", 0.1008, 0, 0.5176], ["Cl", "4i", 0.1416, 0, 0.0426], ["Cl", "4i", 0.2681, 0, 0.3314], ["Cl", "4i", 0.4906, 0, 0.7804]], "relaxed_in": "r²SCAN+rVV10", "starting_structure": "a calculated one from the Alexandria database"}, "values": {"mean_charges_e": {"Li": 0.91, "Pu": 2.18, "Cl": -0.66}, "charges_of_unlike_sites_e": {"Cl1": -0.59, "Cl2": -0.68, "Cl3": -0.66, "Cl4": -0.7}, "mean_basin_volumes_Å3": {"Li": 3.7, "Pu": 18.5, "Cl": 28.2}}, "ground_state": {"method": "r²SCAN+rVV10", "program": "our DFT code", "energy_above_hull_meV_per_atom": 26, "magnetic_order": "ferromagnetic", "kind_of_order_is_decided_in_this_method": false}, "notes_on_the_results": {"notes": ["The remaining notes are on the crystal's structure and ground state.", "The crystal's relaxation moved far from the starting structure.", "The ground state's moments on plutonium are the spins alone, without the orbital moments that spin–orbit coupling brings. The real moments on plutonium, and their order, may be quite different, or they may vanish.", "The magnetic order is undecided, since the lowest states are too close to rank with confidence.", "The ground state's Fermi level lies about 0.2 eV above a gap of about 0.6 eV, with 1 electron between them for every 11 atoms. r²SCAN puts the filled 5f levels of plutonium too high and the empty ones too low, which can close a gap, and then makes its magnetic order unreliable. Such salts are usually insulators, so the real crystal may well have a gap."]}, "run_times": {"this_property": ["Our DFT code, r²SCAN+rVV10 single point with Bader charges (11 atoms, 392 k-points, spin-polarised): 78 s on 16 vCPUs (Intel Xeon)."]}}